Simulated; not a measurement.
{"formula": "TaNb2W", "space_group": "Fm-3m", "property": "orbital make-up of the electronic states", "method": {"name": "r²SCAN, with Löwdin's projections of the states", "program": "our DFT code", "known_error": "In our tests on 61 crystals, our DFT code and VASP agreed within 0.05 eV on a centre and 1 point on a share nine times in ten, but another choice of orbitals often changes a share by 10 to 60% of itself, and typically moves a centre by 0.1 eV, or by 0.3 for an early metal's d and 0.7 for a metal's p."}, "notes": ["Our DFT code projects the states on free atoms' orbitals, made orthogonal by Löwdin's method, and our own script averages over energy, so counts and shares are approximate.", "A shell's centre is the mean energy of the middle 80% of its filled states, over all its element's atoms, and its marks are the means around their 10% and 90% points. Its count includes its share of the bonds, so a formally empty shell has one too.", "Energies are from the Fermi level, and states are counted down to −17 eV. A shell may have gaps between its marks, so its centre is a mean and needn't be a level. Weight in a distant band can pull a mark far out, and the centre too.", "Densities of states are of both spins, and are converged to about 5%, except beside narrow peaks and in dips. Those at the Fermi level are averaged over about 0.1 eV, so beside a steep edge they take in its tail.", "The rest of the states lies in shells that aren't named, such as most elements' outer s, or in no orbital, as between the atoms. Most metals' empty p shells aren't projected on, so their neighbours' counts and shares take in part of that weight.", "These states are calculated without spin–orbit coupling, which would split Ta 5d and W 5d."], "caution": "The crystal's structure or ground state is in some doubt; see the notes after the results.", "structure": {"cell": {"a": 6.525}, "sites": [["Ta", "4a", 0, 0, 0], ["Nb", "8c", 0.25, 0.25, 0.25], ["W", "4b", 0.5, 0.5, 0.5]], "relaxed_in": "r²SCAN", "starting_structure": "a calculated one from the Alexandria database"}, "values": {"filled_shells": {"Ta 5d": {"electrons_per_atom": 4.0, "centre_eV": -1.73, "lower_mark_eV": -3.7, "upper_mark_eV": -0.3}, "Nb 4d": {"electrons_per_atom": 4.3, "centre_eV": -1.89, "lower_mark_eV": -3.9, "upper_mark_eV": -0.4}, "W 5d": {"electrons_per_atom": 4.9, "centre_eV": -1.9, "lower_mark_eV": -3.6, "upper_mark_eV": -0.5}}, "states_at_the_fermi_level_per_eV_per_atom": 1.01, "mean_states_per_eV_per_atom_in_ranges_from_the_fermi_level": {"−1.5 to 0 eV": 1.29, "−0.3 to 0 eV": 1.27, "0 to 0.3 eV": 0.89, "0 to 1.5 eV": 0.5}, "shares_at_the_fermi_level_percent": {"Nb 4d": 42, "Ta 5d": 26, "W 5d": 17, "the rest": 14}, "states_at_the_fermi_level_per_eV_per_atom_of_its_element": {"Ta 5d": 1.06, "Nb 4d": 0.85, "W 5d": 0.7}}, "ground_state": {"method": "r²SCAN", "program": "our DFT code", "energy_above_hull_meV_per_atom": 45, "magnetic_order": "none"}, "notes_on_the_results": {"notes": ["Within 1.5 eV of the Fermi level the density of states, per eV and atom and averaged over about 0.1 eV, is highest (1.65) at −0.55 eV. It stays above half of that from −1.28 to +0.23 eV. Within 1.5 eV of the Fermi level it is lowest (0.31) at +1.05 eV.", "The remaining notes are on the crystal's structure and ground state.", "Another structure of this formula, one from OQMD in space group F-43m, lies 25 meV per atom below the crystal."]}, "run_times": {"this_property": ["Our DFT code, r²SCAN single point with density of states (4 atoms, 10×10×10 k-mesh, 17×17×17 k-mesh for the density of states): 16 s on 4 vCPUs (Intel Xeon)."]}}